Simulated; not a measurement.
{"formula": "Ca2AuO2Cl", "space_group": "R-3m", "property": "effective masses", "method": {"name": "r²SCAN without spin–orbit coupling or phonons, as the bare bands' conductivity masses, averaged over each edge's carriers at 300 K", "program": "The DFT code and BoltzTraP2 26.3.1", "known_error": "We have no test on bands as narrow as its holes', whose masses depend strongly on the functional, and whose real carriers often hop as small polarons, while in our tests the electrons' masses of 12 semiconductors were 8% off HSE06's."}, "notes": ["A carrier's mass is the harmonic mean over directions.", "The distance to the next band is the least at one k-point, among the states within 0.1 eV of the edge.", "Spin–orbit coupling on its heavy atoms can change the masses markedly.", "Values are capped at 50 mₑ. A heavier mass is only rough, and the interpolation's noise can make it far too light.", "Coordinates of k are in the reciprocal axes of the conventional cell.", "The remaining notes are on the crystal's structure and ground state.", "In our tests on compounds of Rh, Ir, Pd, Pt or Au with oxygen or a halogen, the gap in r²SCAN was typically 30 to 50% narrower than HSE06's, which may itself be too wide.", "With spin–orbit coupling a gap in r²SCAN is usually too narrow, so it needn't be nearer the real one than the gap without."], "structure": {"cell": {"a": 3.757, "c": 27.787}, "sites": [["Ca", "6c", 0, 0, 0.2404], ["Au", "3a", 0, 0, 0], ["O", "6c", 0, 0, 0.0725], ["Cl", "3b", 0, 0, 0.5]], "relaxed_in": "r²SCAN", "starting_structure": "a calculated one, made by putting other elements into a structure from the Materials Project or the Crystallography Open Database and relaxing it with the learned potential PET-OMat"}, "values": {"electron_mass_mₑ": 0.65, "electron_masses_by_direction_mₑ": {"in the ab plane": 0.44, "along c": 15}, "electron_density_of_states_mass_mₑ": 2.2, "effective_density_of_conduction_states_at_300_K_per_cm3": 8.5e+19, "conduction_bottom_at": "zone-boundary point k = (0.5, 0, 0.5)", "distance_to_the_next_conduction_band_eV": 1.93, "hole_mass_mₑ": 12, "hole_masses_by_direction_mₑ": {"in the ab plane": 8.1, "along c": "over 50"}, "hole_density_of_states_mass_mₑ": 21, "effective_density_of_valence_states_at_300_K_per_cm3": 2.4e+21, "valence_top_at": "zone-boundary point k = (0.5, 0, 0.5)", "distance_to_the_next_valence_band_eV": 0.03}, "ground_state": {"method": "r²SCAN", "program": "dft", "energy_above_hull_meV_per_atom": 0, "magnetic_order": "none"}, "notes_on_the_results": {"notes": ["Holes, whose edge lies at the zone-boundary point k = (0.5, 0, 0.5): 8.13 mₑ in the ab plane and 210 along c, with a harmonic mean of 12.0. Their density-of-states mass, with all bands and valleys, is 20.9 mₑ. At the edge's own wavevector, the next band lies 0.10 eV lower. Among the states within 0.1 eV of the edge, that vertical distance falls to about 0.03 eV."]}, "run_times": {"this_property": ["r²SCAN single point with band energies, 7 runs (6 atoms, 100 k-points): from 4 s (bands at 1 k-point) to 17 s (bands at 205 k-points) on 4 vCPUs, summing to 77 s.", "BoltzTraP2, band interpolation and Boltzmann transport (6 atoms, 4 bands, 565 irreducible k-points): 62 s on 4 vCPUs (AMD EPYC).", "Together these used 9.3 vCPU-minutes."]}}